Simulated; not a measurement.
{"formula": "RbCrS2", "space_group": "R-3m", "property": "magnetocrystalline anisotropy and orbital moments", "method": {"name": "r²SCAN with spin–orbit coupling, in the projected form, by second variation", "program": "dft", "known_error": "On insulators with first-row d³ or high-spin d⁵ ions in our tests, it missed the measured anisotropy by up to 0.35 meV per magnetic atom. On eight of those in the DFT code, second variation missed by up to 0.13 meV, which was half of that crystal's measured value, and gave the wrong sign for one with a tiny anisotropy. r²SCAN has no unique form for spins that can tilt. On 60 random magnets with small cells, in the DFT code but with older PAW data and coarser k-meshes, the spin–orbit part in its multicollinear form, which we trust less, differed from the projected form's by a median of 21%, and had the other sign for 6. In the projected form, second variation came within 10% of self-consistent runs for 56 of the 58 of those that had both."}, "notes": ["These values belong to the calculated collinear order, which may well not be the real one, and another order would have others.", "The anisotropy is for 0 K, and includes the dipolar energy. We haven't tested the orbital moments against measurements.", "The remaining notes are on the crystal's structure and ground state.", "r²SCAN can choose the wrong magnetic order, or give one to a crystal that really has none."], "caution": "Some of these results are doubtful; see the notes after them.", "structure": {"cell": {"a": 3.675, "c": 22.179}, "sites": [["Rb", "3a", 0, 0, 0], ["Cr", "3b", 0, 0, 0.5], ["S", "6c", 0, 0, 0.2231]], "relaxed_in": "r²SCAN", "starting_structure": "a calculated one from the Alexandria database"}, "values": {"anisotropy_constant_MJ_per_m3": -0.036, "anisotropy_energy_meV_per_magnetic_atom": -0.019, "easy_plane_at_right_angles_to": "c", "direction_is_clear_of_the_known_error": false, "spin_magnetisation_T": 0.4, "orbital_moments_μB": {"spins along c": {"Cr": -0.018}, "spins along a": {"Cr": -0.017}}}, "ground_state": {"method": "r²SCAN", "program": "dft", "energy_above_hull_meV_per_atom": 0, "magnetic_order": "ferromagnetic", "kind_of_order_is_decided_in_this_method": false}, "notes_on_the_results": {"notes": ["Spin–orbit coupling is added to the collinear state by second variation. In r²SCAN the spin moments within atomic spheres are Cr 2.85, S −0.07 μB. Without spin–orbit coupling, and on a rough k-mesh, the gap is about 2.0 eV.", "The spins come out lying in the plane at right angles to c. Along c they cost 0.0193 meV per magnetic atom more, so K = −0.0357 MJ/m³, to within about 0.0003 from the k-points and their smearing. K is less than semilocal functionals usually miss by in an insulator, so which direction is easier isn't settled.", "In meV per magnetic atom, the energy along a less that along c is made of +0.027 from spin–orbit coupling in second variation and −0.046 from the dipolar fields between the atoms (without a sample's shape). Half the change in each element's spin–orbit energy is Rb −0.004, Cr +0.029, S +0.001. That splits what two elements cause together equally between them, and would add up to the first part if second order were exact.", "Orbital moments are means over a site's atoms, projected on orthogonalised (Löwdin) atomic orbitals, in second variation, and positive where parallel to the atom's spin.", "The anisotropy field 2|K|/M would be 0.222 T, but no field, magnetic hardness or energy product is given as a value, since K's sign isn't settled.", "The dipolar part is summed over the spin density of the run without spin–orbit coupling. It leaves out each atom's field on itself, taking an atom to be all the points that lie nearest to it. With touching spheres as the atoms, it would be −0.044 meV per magnetic atom, in place of −0.046.", "In its projected form, r²SCAN sees the spin density only along the direction that is being tested, so a tilt of the spins away from that direction has no exchange field.", "The finest k-mesh has 800 points, with a smearing of 0.05 eV. The directions are compared by their free energies at that smearing. The PAW data and the cutoff, of 528 eV, are the defaults of the DFT code.", "The remaining notes are on the crystal's structure and ground state.", "The magnetic order is undecided, since the lowest states are too close to rank with confidence.", "The gap depends on the order: in r²SCAN and on the same k-points, another state, with opposed spins and no net moment, has a gap that is 0.14 eV wider.", "Without a U, the gap in r²SCAN of a compound with moments on an open d shell can be several times too narrow."]}, "run_times": {"this_property": ["r²SCAN single point (4 atoms, 100 k-points, spin-polarised): 4 s on 4 vCPUs (Intel Xeon).", "NumPy and SciPy, dipolar sum over the spin density: 2 s on 4 vCPUs (Intel Xeon).", "r²SCAN single point with force-theorem magnetic anisotropy, continued from the converged state, 2 runs (4 atoms, 100 k-points, spin-polarised): 8 s and 23 s (800-point k-mesh for the non-self-consistent bands) on 4 vCPUs (Intel Xeon).", "Together these used 2.5 vCPU-minutes."]}}